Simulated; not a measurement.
{"formula": "CrSnO2", "space_group": "P6_3/mmc", "property": "magnetic ground state among collinear orders", "method": {"name": "r²SCAN+U (U = 1 eV on Cr)", "program": "dft", "known_error": "On oxides and halides with a U in our tests, it told rightly whether a magnet has a net moment or is an antiferromagnet in 158 of 184, missed measured ordered moments by 0.3 μB on average, and gave an order to 10 of 11 that really have none. Its competing phases and elements may have used any of our builds. Put on one zero, their energies agreed within 0.13 meV per atom in nine of ten, but about one magnetic run in fifty ended in another state."}, "notes": ["The moments are spins alone, and a site's is that within a sphere whose radius is about 0.4 of its atom's shortest bond.", "The values with spin–orbit coupling rest on a further run, with no atom moved and the spins started along c. All the others leave it out.", "The polarisation is averaged over about 0.1 eV.", "Moments that are too large can reverse the polarisation's sign, as they do in iron."], "caution": "Some of these results are doubtful; see the notes after them.", "values": {"magnetic_order": "ferromagnetic", "kind_of_order_is_decided_in_this_method": false, "net_moment_μB_per_formula_unit": 2.99, "magnetisation_T": 0.65, "site_moments_μB": {"Cr": 2.51}, "spin_polarisation_at_fermi_level_percent": 2, "with_spin_orbit": {"sizes_of_spin_moments_μB": {"Cr": 2.51}, "net_spin_moment_μB_per_formula_unit": 2.99}, "without_it_on_the_same_k_points": {"sizes_of_spin_moments_μB": {"Cr": 2.51}, "net_spin_moment_μB_per_formula_unit": 2.99}, "list_of_orders": [{"order": "parallel spins", "energy_meV_per_magnetic_atom": 0}, {"order": "spins opposed in none of the Cr–Cr pairs at 3.06 Å and half at 6.55 Å", "energy_meV_per_magnetic_atom": 0.5}, {"order": "spins opposed in none of the Cr–Cr pairs at 3.06 Å and all at 6.55 Å", "energy_meV_per_magnetic_atom": 1.0}, {"order": "spins opposed in 1/3 of the Cr–Cr pairs at 3.06 Å and all at 6.55 Å", "energy_meV_per_magnetic_atom": 4.1}]}, "structure": {"cell": {"a": 3.062, "c": 13.098}, "sites": [["Cr", "2a", 0, 0, 0], ["Sn", "2c", "1/3", "2/3", 0.25], ["O", "4f", "1/3", "2/3", 0.075]], "relaxed_in": "r²SCAN+U (U = 1 eV on Cr)", "starting_structure": "a calculated one from the Alexandria database"}, "ground_state": {"method": "r²SCAN+U", "program": "dft", "energy_above_hull_meV_per_atom": 96}, "notes_on_the_results": {"notes": ["By their coarse meshes of k-points, the list's energies can be several meV off.", "The magnetic order is undecided, since the lowest states are too close to rank with confidence. One of them has opposed spins and no net moment, and the values are for another.", "This is the lowest state found from ten collinear starts. The list's distances and energies, per Cr, are from rougher runs with fewer k-points, on the structure relaxed from parallel spins. With the full k-points, and relaxed only where that promised a gain, the best other state of short period (spins opposed in none of the pairs at 3.06 Å and all at 6.55 Å) lies 1.0 meV per Cr higher. An order that turns over less often, as with two layers up and two down, or unevenly, as with one spin in four, lies closer to parallel spins, at +0.6 meV per Cr with the full k-points, but isn't counted as the best other state. The list leaves out further states, from +8.4 up.", "The electrons with a U may settle in several states, and this is the lowest that a search found in this cell.", "The crystal comes out as a metal with its U, which suits insulators: a U favours moments, and an order of charges or orbitals that would open a gap can be missed."]}}